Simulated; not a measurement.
{"formula": "Cs2LiBiF6", "space_group": "Fm-3m", "property": "spin–orbit splittings at the band edges", "method": {"name": "r²SCAN with spin–orbit coupling", "program": "dft", "known_error": "In our tests on 11 semiconductors with no atom heavier than tellurium, r²SCAN's split-off energies were typically 5% under the measured ones (in Carrier and Wei, arXiv:cond-mat/0403409), while its gaps are usually too narrow, and its spin splittings have had only one test against measurement (Sakano et al., arXiv:1205.3005)."}, "notes": ["The bands, and so the gap, were made self-consistent with spin–orbit coupling, with no atom moved.", "The crystal has an inversion, which with time reversal keeps every level twofold, so no band's spins are split.", "The remaining notes are on the crystal's structure and ground state.", "Without spin–orbit coupling, the gap in r²SCAN of a compound of Pb, Bi or Po can be far wider than the real one, as it is in PbTe and Bi₂Te₃.", "With spin–orbit coupling a gap in r²SCAN is usually too narrow, so it needn't be nearer the real one than the gap without."], "structure": {"cell": {"a": 8.901}, "sites": [["Cs", "8c", 0.25, 0.25, 0.25], ["Li", "4a", 0, 0, 0], ["Bi", "4b", 0.5, 0.5, 0.5], ["F", "24e", 0.244, 0, 0]], "relaxed_in": "r²SCAN", "starting_structure": "a calculated one from the Materials Project"}, "values": {"r²SCAN_gap_without_the_coupling_eV": 5.39, "r²SCAN_gap_with_the_coupling_eV": 4.1, "valence_top_at": "X", "conduction_bottom_at": "Γ", "valence_spin_splitting_meV": 0, "valence_spin_splitting_coefficient_α_eV_Å": 0, "conduction_split_off_energy_eV": 1.71, "conduction_spin_splitting_meV": 0, "conduction_spin_splitting_coefficient_α_eV_Å": 0}, "ground_state": {"method": "r²SCAN", "program": "dft", "energy_above_hull_meV_per_atom": 32, "magnetic_order": "none"}, "notes_on_the_results": {"notes": ["Without the coupling, the conduction edge at Γ is a threefold level. With it, the edge there is twofold, counting spins, and a fourfold level lies 1.71 eV higher, which is the split-off energy.", "Without the coupling, the valence edge isn't a threefold level that lies clear of the other bands, so it gets no split-off energy."]}, "run_times": {"this_property": ["r²SCAN+SOC single point with band energies (10 atoms, 4×4×4 k-mesh, with a search for the band edges over many further k-points): 7 s on 16 vCPUs (AMD EPYC)."]}}